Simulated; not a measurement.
{"formula": "BaYAl", "space_group": "Cmcm", "property": "relaxed structure and formation energy", "method": {"name": "r²SCAN+rVV10", "program": "dft"}, "notes": ["A learned potential took the relaxation's first steps, and DFT finished it. No distortion of lower symmetry was looked for, except any that an order of spins or orbitals brings, so the crystal may be unstable against one.", "The hull is built from a list of measured and predicted phases of these elements, in the same method. Most of those were relaxed by a learned potential and then loosely by DFT, which in a few left the potential's cell as it was.", "In our tests the cohesive energies of 22 transition metals missed by 0.4 eV per atom on average, and a compound carries its elements' errors in proportion.", "The states at the Fermi level are averaged over about 0.1 eV.", "Our list of phases has no other structure of this formula, so none was compared."], "caution": "Some of these results are doubtful; see the notes after them.", "values": {"formation_energy_eV_per_atom": -0.227, "energy_above_hull_meV_per_atom": 95, "cohesive_energy_eV_per_atom": 3.67, "band_gap_eV": 0.0, "states_at_fermi_level_per_eV_per_atom": 0.71, "unenhanced_sommerfeld_coefficient_mJ_per_K2_per_mol_of_atoms": 1.68, "density_g_per_cm3": 3.73, "volume_Å3_per_atom": 37.62, "magnetic_order": "antiferromagnetic", "kind_of_order_is_decided_in_this_method": true, "net_moment_μB_per_formula_unit": 0.0, "dimensions_of_bonding": 3, "is_polar": false, "nearest_neighbours_Å": {"Al–Al": 2.68, "Y–Al": 3.1, "Ba–Al": 3.55}, "neighbours": {"Ba": "1 Al at 3.55 Å, 8 Ba (2 at 4.19, 2 at 4.40 and 4 at 4.61 Å) and 4 Y at 4.21 Å", "Y": "6 Al (4 at 3.10 and 2 at 3.18 Å), 2 Y at 3.60 Å and 4 Ba at 4.21 Å [2 more Y at 4.19 Å]", "Al": "2 Al at 2.68 Å (103° apart), 6 Y (4 at 3.10 and 2 at 3.18 Å) and 1 Ba at 3.55 Å"}, "lowest_mixture_of_other_formulas": [{"formula": "YAl", "space_group": "Pbcm", "share_of_atoms": 0.667, "formation_energy_eV_per_atom": -0.484, "structure_is_by_analogy": true}, {"formula": "Ba", "share_of_atoms": 0.333}], "energy_above_that_mixture_meV_per_atom": 95}, "structure": {"cell": {"a": 4.396, "b": 24.486, "c": 4.193}, "sites": [["Ba", "4c", 0, 0.1791, 0.25], ["Y", "4c", 0, 0.4402, 0.25], ["Al", "4c", 0, 0.034, 0.25]], "relaxed_in": "r²SCAN+rVV10", "before_relaxation": {"source": "a calculated one from the Alexandria database", "space_group": "Cmcm", "cell": {"a": 4.372, "b": 24.393, "c": 4.216}, "sites": [["Ba", "4c", 0, 0.1788, 0.25], ["Y", "4c", 0, 0.438, 0.25], ["Al", "4c", 0, 0.0342, 0.25]]}}, "notes_on_the_results": {"notes": ["The formation energy is relative to bcc Ba, hcp Y (ferromagnetic in r²SCAN+rVV10, unlike the real metal; the moments lower that metal by about 40 meV per Y atom) and fcc Al.", "Only some starts reach its moments, and DFT often gives such a metal moments that the real one lacks, so this one's may not be real.", "In its magnetic order, a distortion strains the crystal by up to 0.9% and shifts atoms by up to 0.05 Å, which is averaged out in the structure that is given."], "on_the_method": {"known_error": "On compounds with a large volume per atom in our tests, it missed measured formation enthalpies by 0.06 eV per atom and volumes by 1.7% on average. Its competing phases and elements may have used any of our builds. Put on one zero, their energies agreed within 0.13 meV per atom in nine of ten, but about one magnetic run in fifty ended in another state."}}, "run_times": {"relaxation_and_ground_state": ["The learned potential PET-MAD, first guess at the structure, which DFT may not use (6 atoms): 11 s on 4 vCPUs (Intel Xeon).", "r²SCAN+rVV10 single point, 7 runs (6 atoms): from 13 s (42 k-points, spin-polarised) to 53 s (196 k-points, spin-polarised, light settings) on 4 vCPUs, summing to 4.0 min.", "r²SCAN+rVV10 single point, 10 runs (spin-polarised, light settings): from 11 s (6 atoms, 400 k-points) to 76 s (24 atoms, 100 k-points) on 16 vCPUs, summing to 4.1 min.", "r²SCAN+rVV10 relaxation, 8 runs: from 10 s (6 atoms, 168 k-points, 6 steps) to 78 s (12 atoms, 240 k-points, spin-polarised, 4 steps) on 16 vCPUs, summing to 4.0 min.", "r²SCAN+rVV10 single point with band energies (12 atoms, 240 k-points, bands at 156 k-points, spin-polarised): 32 s on 16 vCPUs (AMD EPYC).", "Together these used 2.6 vCPU-hours."]}}